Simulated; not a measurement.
{"material": "amorphous Sn₅₇Zn₄₃ oxide", "family": "amorphous oxide semiconductors", "design": {"base": "Sn", "second": "Zn", "second_percent": 43, "third": null, "third_percent": 0, "fourth": null, "fourth_percent": 0}, "nominal_atomic_percent": {"O": 61.09, "Sn": 22.18, "Zn": 16.73}, "method": "One cell of this glass, which learned potentials quenched from the melt and DFT then relaxed. One cell's values scatter about the glass's. Springs kept the hot anions from pairing. So fast a quench leaves more disorder than a real glass has, and the composition may really crystallise or unmix. VASP then calculated the cells in r²SCAN+rVV10 at one k-point, without spin. A cell counts as relaxed if no force is over 0.15 eV/Å. A learned potential proposes how the ions follow a strain or a field, and directions in which it slides are pinned. That can leave one cell's modulus a fifth too high. The moduli are Voigt's averages, an upper bound. Neighbours are counted within 1.32 times the cation's usual distance to its three nearest anions, and their means are over the cations. The mean bond length averages each kind of bond's median. The formation energy is from the elements' crystals and molecules, whose runs had their own cutoff and k-meshes, with no correction. The electrons' responses are plain r²SCAN's. ε∞ is from our DFT code, by perturbation theory on a 3×3×3 mesh, with the cells as VASP had relaxed them. The ions' part of κ is VASP's, with Born charges from a finite field at one k-point. The spectrum is VASP's, of independent electrons on a 3×3×3 mesh, with the empty bands raised by HSE06's shift. Tauc's line is fitted where α is 30,000 to 200,000 per cm, and no gap is given where it ends well below the cells' lowest transitions. The index is at 633 nm, from our DFT code's ε∞, with that spectrum's dispersion.", "check_against_measurements": {"summary": "Against measurements on dense films and bulk glasses of oxides and oxynitrides, this method's mean error, and its root-mean-square error in a change, were: density 1% low and 5% (45 cases); Young's modulus 18% low and 21% (29 cases); index 1% high and 3% (34 cases); dielectric constant κ 3% low and 37% (76 cases); Tauc gap 13% low and 23% (31 cases, and 1 with no value). Over amorphous materials of all sorts, they were 1% high and 2% for 50 bond lengths, and 1% high and 13% for 53 coordination numbers. No formation energy or thermal conductivity was compared. Those cases had ε∞ from VASP's finite field at one k-point, so the index and κ with our DFT code's ε∞ haven't been compared with measurements.", "properties": {"density": {"bar": "met", "least_change_taken_as_resolved": "12%"}, "Young's modulus": {"bar": "missed, with an error in a change of 21% (23% among films), against a bar of 11% and 64% for predicting no change", "least_change_taken_as_resolved": "26%"}, "refractive index": {"bar": "missed, with an error in a change of 4.1% among films, against a bar of 3.5% and 19% for predicting no change", "least_change_taken_as_resolved": "7%"}, "dielectric constant κ": {"bar": "missed, with an error in a change of 37% (45% among films), against a bar of 15% and 90% for predicting no change", "least_change_taken_as_resolved": "57%"}, "mean bond length": {"bar": "missed, with an error in a change of 2.7% among films, against a bar of 2% and 22% for predicting no change", "least_change_taken_as_resolved": "4%"}, "mean coordination number": {"bar": "missed, with an error in a change of 13% (15% among films), against a bar of 10% and 69% for predicting no change", "least_change_taken_as_resolved": "17%"}}}, "atoms_in_the_cell": {"O": 61, "Sn": 22, "Zn": 17}, "density_g_per_cm3": 6.421, "youngs_modulus_gpa": 127.909, "mean_coordination": 5.231, "mean_bond_length_angstrom": 2.05, "formation_energy_ev_per_atom": -1.709, "static_dielectric_constant": 15.204, "refractive_index": 2.152, "bulk_modulus_gpa": 132.839, "shear_modulus_gpa": 47.744, "electronic_dielectric_constant": 4.379, "hse06_gap_between_levels_at_gamma_ev": 2.282, "failures": [], "structure_from_the_learned_potential": {"cubic_cell_side_angstrom": 10.689, "positions_angstrom": {"O": [[6.949, 5.184, 9.527], [5.696, 3.938, 3.901], [9.914, 0.89, 10.571], [0.59, 7.385, 5.825], [5.991, 9.563, 8.77], [10.427, 7.744, 3.336], [9.545, 4.156, 5.217], [7.794, 9.387, 6.22], [5.533, 1.076, 6.751], [9.249, 1.374, 3.413], [5.15, 8.839, 1.478], [2.242, 10.229, 5.577], [0.021, 1.721, 7.52], [8.483, 3.171, 10.662], [8.743, 6.947, 6.192], [0.637, 9.421, 7.746], [5.256, 9.221, 5.908], [2.5, 7.801, 3.441], [7.413, 9.053, 3.62], [4.69, 7.142, 9.512], [2.763, 2.169, 7.278], [9.105, 3.949, 7.9], [3.21, 9.541, 8.243], [1.107, 2.446, 4.551], [10.634, 8.751, 10.47], [4.009, 5.989, 1.748], [9.42, 6.986, 8.544], [1.802, 0.495, 9.488], [3.618, 7.093, 6.592], [8.52, 3.878, 2.634], [3.412, 0.775, 1.488], [10.057, 9.796, 5.333], [1.667, 7.007, 9.118], [9.223, 9.709, 1.892], [6.509, 0.863, 3.801], [6.899, 6.407, 1.597], [9.436, 6.107, 0.983], [0.686, 3.484, 9.727], [3.715, 1.916, 4.443], [8.751, 9.878, 8.491], [6.356, 7.065, 7.154], [2.817, 3.609, 2.197], [1.495, 5.787, 1.027], [7.022, 4.711, 6.325], [7.098, 0.313, 0.617], [2.669, 8.447, 0.448], [8.152, 6.59, 3.827], [0.592, 2.353, 1.934], [4.27, 9.745, 3.678], [3.445, 4.62, 9.785], [1.523, 4.625, 6.91], [7.665, 1.698, 8.746], [4.515, 4.302, 7.195], [3.244, 5.039, 4.622], [1.451, 10.386, 2.858], [7.827, 8.28, 0.237], [8.128, 1.257, 6.127], [4.921, 2.006, 9.616], [5.414, 6.85, 4.408], [6.229, 3.394, 1.25], [0.523, 5.065, 3.536]], "Sn": [[4.737, 8.337, 7.74], [0.973, 9.021, 4.421], [8.905, 9.877, 10.523], [8.649, 7.705, 2.12], [7.019, 7.761, 5.251], [8.391, 0.007, 4.567], [4.825, 0.386, 5.026], [9.748, 2.397, 9.234], [3.224, 9.482, 2.034], [9.64, 8.575, 7.155], [2.309, 1.75, 3.01], [5.161, 5.056, 5.451], [7.141, 0.108, 7.617], [6.722, 2.066, 10.492], [1.638, 9.11, 9.493], [10.198, 3.205, 3.509], [1.68, 0.463, 7.334], [3.044, 6.429, 10.566], [2.32, 5.703, 2.932], [9.95, 6.203, 4.66], [7.851, 4.84, 0.891], [7.965, 5.74, 7.862]], "Zn": [[5.122, 5.155, 8.897], [10.347, 0.59, 1.849], [10.465, 6.795, 10.205], [10.685, 3.52, 6.702], [4.655, 2.442, 7.737], [3.396, 1.118, 10.256], [2.193, 3.783, 8.53], [5.416, 7.113, 2.451], [4.695, 4.058, 2.226], [1.861, 6.516, 7.123], [1.358, 3.804, 0.752], [6.008, 8.377, 10.429], [6.385, 10.199, 2.255], [8.025, 3.114, 6.313], [7.048, 2.744, 3.221], [3.836, 8.097, 4.93], [2.538, 3.419, 5.601]]}}, "structure_relaxed_by_dft": {"cubic_cell_side_angstrom": 10.671, "positions_angstrom": {"O": [[6.942, 5.172, 9.531], [5.669, 3.939, 3.912], [9.903, 0.889, 10.548], [0.608, 7.369, 5.806], [5.98, 9.551, 8.761], [10.41, 7.725, 3.327], [9.518, 4.15, 5.212], [7.788, 9.373, 6.208], [5.514, 1.06, 6.746], [9.241, 1.367, 3.408], [5.137, 8.834, 1.464], [2.251, 10.202, 5.562], [0.003, 1.716, 7.493], [8.478, 3.166, 10.65], [8.741, 6.932, 6.184], [0.635, 9.406, 7.723], [5.254, 9.193, 5.898], [2.491, 7.788, 3.427], [7.397, 9.031, 3.612], [4.689, 7.115, 9.498], [2.757, 2.162, 7.262], [9.083, 3.951, 7.887], [3.207, 9.498, 8.219], [1.1, 2.436, 4.549], [10.621, 8.733, 10.451], [3.995, 5.993, 1.741], [9.408, 6.975, 8.545], [1.797, 0.493, 9.458], [3.65, 7.04, 6.573], [8.494, 3.868, 2.64], [3.406, 0.784, 1.482], [10.045, 9.781, 5.32], [1.667, 6.992, 9.09], [9.208, 9.692, 1.898], [6.488, 0.858, 3.798], [6.883, 6.395, 1.603], [9.425, 6.091, 0.992], [0.688, 3.482, 9.691], [3.706, 1.91, 4.434], [8.736, 9.861, 8.481], [6.377, 7.074, 7.164], [2.814, 3.61, 2.191], [1.477, 5.788, 1.013], [6.989, 4.714, 6.327], [7.084, 0.311, 0.605], [2.662, 8.437, 0.44], [8.138, 6.568, 3.824], [0.591, 2.36, 1.926], [4.261, 9.72, 3.668], [3.433, 4.601, 9.795], [1.52, 4.62, 6.885], [7.648, 1.702, 8.727], [4.494, 4.295, 7.204], [3.222, 5.041, 4.611], [1.448, 10.373, 2.848], [7.818, 8.259, 0.242], [8.111, 1.259, 6.11], [4.915, 2.024, 9.607], [5.407, 6.838, 4.405], [6.215, 3.39, 1.258], [0.511, 5.051, 3.517]], "Sn": [[4.74, 8.309, 7.732], [0.971, 9.004, 4.404], [8.895, 9.856, 10.51], [8.635, 7.687, 2.118], [7.01, 7.747, 5.244], [8.376, 0.004, 4.55], [4.805, 0.374, 5.02], [9.729, 2.396, 9.215], [3.219, 9.473, 2.021], [9.622, 8.556, 7.152], [2.302, 1.755, 2.999], [5.125, 5.065, 5.458], [7.129, 0.108, 7.603], [6.716, 2.07, 10.479], [1.637, 9.096, 9.467], [10.17, 3.193, 3.505], [1.66, 0.47, 7.305], [3.038, 6.423, 10.547], [2.305, 5.699, 2.92], [9.937, 6.186, 4.657], [7.838, 4.832, 0.901], [7.95, 5.733, 7.863]], "Zn": [[5.114, 5.123, 8.91], [10.335, 0.595, 1.838], [10.481, 6.761, 10.201], [10.662, 3.523, 6.69], [4.654, 2.436, 7.724], [3.382, 1.138, 10.227], [2.207, 3.783, 8.502], [5.404, 7.114, 2.45], [4.692, 4.071, 2.222], [1.873, 6.503, 7.1], [1.374, 3.791, 0.731], [6.001, 8.358, 10.408], [6.376, 10.187, 2.242], [7.994, 3.114, 6.303], [7.014, 2.742, 3.235], [3.826, 8.079, 4.915], [2.533, 3.407, 5.582]]}}, "run_times": ["r²SCAN response to a field in our DFT code, 4 runs (98 to 100 atoms): 26 to 33 s each on one H100."]}